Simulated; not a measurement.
{"formula": "YOBr", "space_group": "R-3m", "property": "relaxed structure and formation energy", "method": {"name": "r²SCAN+rVV10", "program": "dft", "known_error": "On layered crystals in our tests, it missed measured formation enthalpies by 0.08 eV per atom and volumes by 1.9% on average. Its competing phases and elements may have used any of our builds. Put on one zero, their energies agreed within 0.13 meV per atom in nine of ten, but about one magnetic run in fifty ended in another state."}, "notes": ["A learned potential took the relaxation's first steps, and DFT finished it. No distortion of lower symmetry was looked for, except any that an order of spins or orbitals brings, so the crystal may be unstable against one.", "The hull is built from a list of measured and predicted phases of these elements, in the same method. Most of those were relaxed by a learned potential and then loosely by DFT, which in a few left the potential's cell as it was.", "In our tests the cohesive energies of 22 transition metals missed by 0.4 eV per atom on average, and a compound carries its elements' errors in proportion.", "The formation energy is relative to hcp Y (ferromagnetic in r²SCAN+rVV10, unlike the real metal; the moments lower that metal by about 40 meV per Y atom), O₂ molecules and solid Br₂.", "The relaxed crystal is itself among the listed phases, one from the Materials Project.", "The gap in r²SCAN+rVV10 is typically 20 to 30% too narrow, by our tests."], "values": {"formation_energy_eV_per_atom": -3.248, "energy_above_hull_meV_per_atom": 20, "cohesive_energy_eV_per_atom": 6.14, "band_gap_eV": 4.04, "gap_is_direct": false, "least_direct_gap_eV": 4.61, "density_g_per_cm3": 4.92, "volume_Å3_per_atom": 20.8, "magnetic_order": "none", "dimensions_of_bonding": 2, "is_polar": false, "nearest_neighbours_Å": {"Y–O": 2.27, "Y–Br": 2.92}, "neighbours": {"Y": "4 O (1 at 2.27 and 3 at 2.28 Å) and 3 Br at 2.92 Å", "O": "4 Y (1 at 2.27 and 3 at 2.28 Å)", "Br": "3 Y at 2.92 Å"}, "shortest_distances_of_other_pairs_Å": {"Y–Y": 3.59}, "lowest_mixture_of_other_formulas": [{"formula": "Y3O4Br", "space_group": "Cmcm", "share_of_atoms": 0.667, "formation_energy_eV_per_atom": -3.673, "structure_is_from": "the Materials Project"}, {"formula": "YBr3", "space_group": "C2/m", "share_of_atoms": 0.333, "formation_energy_eV_per_atom": -2.13, "structure_is_from": "the Materials Project"}], "energy_above_that_mixture_meV_per_atom": -89}, "structure": {"cell": {"a": 3.817, "c": 29.67}, "sites": [["Y", "6c", 0, 0, 0.2144], ["O", "6c", 0, 0, 0.138], ["Br", "6c", 0, 0, 0.3875]], "relaxed_in": "r²SCAN+rVV10", "before_relaxation": {"source": "a calculated one from the Alexandria database", "space_group": "R-3m", "cell": {"a": 3.863, "c": 31.973}, "sites": [["Y", "6c", 0, 0, 0.2114], ["O", "6c", 0, 0, 0.1397], ["Br", "6c", 0, 0, 0.3947]]}}, "notes_on_the_results": {"notes": ["Through its 4 O and 3 Br, Y shares edges with 9 Y.", "The strongest bonds, judged by their lengths, form layers, and the shortest contact between those is Br–Br at 3.90 Å.", "The crystal lies 20 meV per atom above another structure of this formula, one from the Materials Project in space group P4/nmm. That structure has a formation energy of −3.268 eV per atom and 20.1 Å³ per atom, and is listed with 6 atoms in its primitive cell. On its own mesh of k-points, that structure's gap is 4.9 eV in r²SCAN+rVV10.", "No moments survive from a start with parallel spins.", "The band gap is indirect, from the zone-boundary point k = (0, 0, 1.5) to a point near k = (0.33, 0.33, 0). The least direct gap lies at Γ. Here k is in the reciprocal axes of the conventional cell."]}, "run_times": {"relaxation_and_ground_state": ["The learned potential PET-MAD, first guess at the structure, which DFT may not use (6 atoms): 10 s on 4 vCPUs (AMD EPYC).", "r²SCAN+rVV10 single point (6 atoms, 100 k-points, spin-polarised): 7 s on 4 vCPUs (Intel Xeon).", "r²SCAN+rVV10 relaxation (6 atoms, 100 k-points, 8 steps): 14 s on 4 vCPUs (Intel Xeon).", "r²SCAN+rVV10 relaxation (6 atoms, 432 k-points, 2 steps): 6 s on 16 vCPUs (Intel Xeon).", "r²SCAN+rVV10 single point with band energies, 2 runs (6 atoms, 100 k-points): 9 s (bands at 36 k-points) and 10 s (bands at 62 k-points) on 4 vCPUs (Intel Xeon).", "Together these used 4.9 vCPU-minutes."]}}